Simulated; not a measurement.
{"formula": "Y2ScGaN", "space_group": "P4/mmm", "property": "relaxed structure and formation energy", "method": {"name": "r²SCAN", "program": "dft", "known_error": "On compounds other than oxides and halides in our tests, it missed measured formation enthalpies by 0.06 eV per atom and volumes by 1.6% on average. Its competing phases and elements may have used any of our builds. Put on one zero, their energies agreed within 0.13 meV per atom in nine of ten, but about one magnetic run in fifty ended in another state."}, "notes": ["A learned potential took the relaxation's first steps, and DFT finished it. No distortion of lower symmetry was looked for, except any that an order of spins or orbitals brings, so the crystal may be unstable against one.", "The hull is built from a list of measured and predicted phases of these elements, in the same method. Most of those were relaxed by a learned potential and then loosely by DFT, which in a few left the potential's cell as it was.", "In our tests the cohesive energies of 22 transition metals missed by 0.4 eV per atom on average, and a compound carries its elements' errors in proportion.", "The states at the Fermi level are averaged over about 0.1 eV.", "Our list of phases has no other structure of this formula, so none was compared."], "structure": {"cell": {"a": 4.733, "c": 4.409}, "sites": [["Y", "2e", 0, 0.5, 0.5], ["Sc", "1a", 0, 0, 0], ["Ga", "1c", 0.5, 0.5, 0], ["N", "1b", 0, 0, 0.5]], "relaxed_in": "r²SCAN", "before_relaxation": {"source": "a calculated one from the Alexandria database", "space_group": "P4/mmm", "cell": {"a": 4.762, "c": 4.422}, "sites": [["Y", "2e", 0, 0.5, 0.5], ["Sc", "1a", 0, 0, 0], ["Ga", "1c", 0.5, 0.5, 0], ["N", "1b", 0, 0, 0.5]]}}, "values": {"formation_energy_eV_per_atom": -1.16, "energy_above_hull_meV_per_atom": 38, "cohesive_energy_eV_per_atom": 5.14, "band_gap_eV": 0.0, "states_at_fermi_level_per_eV_per_atom": 0.44, "unenhanced_sommerfeld_coefficient_mJ_per_K2_per_mol_of_atoms": 1.03, "density_g_per_cm3": 5.15, "volume_Å3_per_atom": 19.75, "magnetic_order": "none", "dimensions_of_bonding": 3, "is_polar": false, "nearest_neighbours_Å": {"Sc–N": 2.2, "Y–N": 2.37, "Y–Ga": 3.23}, "neighbours": {"Y": "2 N at 2.37 Å (180° apart), 4 Sc at 3.23 Å, 4 Ga at 3.23 Å and 4 Y at 3.35 Å", "Sc": "2 N at 2.20 Å (180° apart), 8 Y at 3.23 Å and 4 Ga at 3.35 Å", "Ga": "8 Y at 3.23 Å and 4 Sc at 3.35 Å [cuboctahedron]", "N": "2 Sc at 2.20 Å and 4 Y at 2.37 Å [NSc₂Y₄ octahedron]"}, "lowest_mixture_of_other_formulas": [{"formula": "Y3Ga2", "space_group": "I4/mcm", "share_of_atoms": 0.5, "formation_energy_eV_per_atom": -0.653, "structure_is_from": "the Materials Project"}, {"formula": "ScN", "space_group": "Fm-3m", "share_of_atoms": 0.4, "formation_energy_eV_per_atom": -2.18, "structure_is_from": "the Materials Project"}, {"formula": "Y", "share_of_atoms": 0.1}], "energy_above_that_mixture_meV_per_atom": 38}, "notes_on_the_results": {"notes": ["The formation energy is relative to hcp Y (ferromagnetic in r²SCAN, unlike the real metal; the moments lower that metal by about 40 meV per Y atom), hcp Sc (ferromagnetic in r²SCAN, unlike the real metal; the moments lower that metal by about 40 meV per Sc atom), α-Ga and N₂ molecules.", "No lower state came from starting with parallel or opposed spins. The first, coarse run had moments, which died in the relaxation."]}, "run_times": {"relaxation_and_ground_state": ["The learned potential PET-MAD, first guess at the structure, which DFT may not use (5 atoms): 13 s on 4 vCPUs (AMD EPYC).", "r²SCAN single point, 12 runs: from 6 s (5 atoms, 320 k-points, light settings) to 19 s (10 atoms, 160 k-points, spin-polarised, light settings) on 4 vCPUs (AMD EPYC), summing to 2.0 min.", "r²SCAN relaxation, 2 runs (5 atoms, 360 k-points, spin-polarised, 5 steps): 16 to 18 s each on 4 vCPUs (AMD EPYC).", "r²SCAN single point with band energies (5 atoms, 432 k-points, bands at 210 k-points): 13 s on 4 vCPUs (AMD EPYC).", "Together these used 12 vCPU-minutes."]}}